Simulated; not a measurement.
{"material": "amorphous Y₀.₇Ba₀.₃O₁.₃₅ on GaN", "family": "amorphous insulators on GaN and silicon carbide", "design": {"channel": "GaN", "host": "Y", "guest": "Ba", "share": 0.3, "nitrogen": 0}, "what": "one cell of amorphous Y₀.₇Ba₀.₃O₁.₃₅", "formula": "Ba12Y28O54", "method": "Quenched from the melt with the learned potential PET-MAD, which also gave the vibrations, and relaxed with its cell in r²SCAN (our DFT code). The gap with vibrations is from one snapshot, so its difference from the gap at rest is noisy. A gap is at Γ. It passes over one filled level for every 20 anions, and up to as many empty ones that are spread over fewer than ten atoms. The optical permittivity is from r²SCAN in VASP.", "check_against_measurements": {"summary": "Barriers for holes were compared with 18 photoemission values from three groups, mostly of simple oxides on GaN. A change of insulator within one group's values was 0.63 eV off, against 1.03 eV for predicting no change, but among the metal oxides alone it was hardly better than predicting no change. Barriers for electrons failed the same check (1.6 eV off, no better than no change), and oxynitrides, the interface's own dipole and the other properties are unchecked.", "properties": {"barrier for holes": {"bar": "missed, with an error in a change of 0.63 eV, where 0.5 was allowed and predicting no change gives 1.03", "least_change_taken_as_resolved": "0.65 eV"}}, "failed": {"barrier for electrons": "an error in a change of 1.63 eV, against a bar of 0.50 and 1.60 for predicting no change"}}, "known_limit": "Against 12 measured cases on GaN and SiC, ten of this method's conduction edges were within about 0.8 eV, as often high as low. MgO's was about 3 eV too low, and that of an oxide of Al and Ti 1.5 eV too high. So a change in the barrier for electrons between insulators was no better than predicting none.", "caveats": ["By our own rule, a cell is partly crystallised if its cations' strongest Bragg peak is over half a perfect crystal's. Glassy ones have 0.15 to 0.4 of it, and some lie between.", "The hybrid's gaps of these glasses can miss those of real films by about 2 eV either way. Silica's is 9.9 eV against a measured 8.9 (Afanas'ev and Stesmans, 2000), and MgO's barriers on GaN are 2.3 eV for holes and 0.1 for electrons, against a measured 1.2 and 2.8 (Supardan and colleagues, 2019)."], "quench_ps": 13.8, "partly_crystallised": false, "density_g_cm3": 4.949, "optical_permittivity_zz": 3.576, "gap_ev": {"r2scan": 3.438, "hse06": 4.392, "dielectric_dependent_pbe0": 5.376, "dielectric_dependent_pbe0_with_vibrations": 4.995}, "cations": {"Ba": {"anions_around": 5.5, "median_bond_angstrom": 2.69}, "Y": {"anions_around": 5.5, "median_bond_angstrom": 2.254}}, "largest_force_left_ev_angstrom": 0.037, "structure_from_learned_potential": {"lattice_angstrom": [[11.919, 0.0, 0.0], [0.0, 11.919, 0.0], [0.0, 0.0, 11.919]], "sites_fractional": [["O", 0.0769, 0.5732, 0.5925], ["Ba", 0.4288, 0.5772, 0.0161], ["Y", 0.9553, 0.673, 0.68], ["Y", 0.6842, 0.0932, 0.0326], ["Y", 0.6513, 0.6067, 0.2377], ["Y", 0.2386, 0.2233, 0.5389], ["O", 0.8065, 0.9654, 0.6645], ["O", 0.016, 0.0912, 0.861], ["Ba", 0.7321, 0.2932, 0.4058], ["O", 0.5617, 0.5457, 0.743], ["Y", 0.9168, 0.9407, 0.8302], ["Y", 0.7551, 0.1588, 0.6967], ["Y", 0.9021, 0.7758, 0.0815], ["O", 0.7806, 0.0713, 0.8757], ["O", 0.0795, 0.885, 0.494], ["Y", 0.6855, 0.6605, 0.8527], ["O", 0.5455, 0.1902, 0.1154], ["Ba", 0.2202, 0.5468, 0.4409], ["Y", 0.1379, 0.2036, 0.7869], ["O", 0.3545, 0.5431, 0.6329], ["O", 0.9774, 0.1355, 0.1242], ["O", 0.7509, 0.4979, 0.3512], ["O", 0.035, 0.8239, 0.7498], ["Y", 0.9235, 0.5077, 0.267], ["Ba", 0.9212, 0.498, 0.9627], ["O", 0.3187, 0.0529, 0.5086], ["Y", 0.9669, 0.7814, 0.4025], ["Y", 0.9017, 0.02, 0.2486], ["Ba", 0.21, 0.9235, 0.6673], ["O", 0.5864, 0.068, 0.6944], ["O", 0.2195, 0.248, 0.1353], ["Y", 0.9181, 0.2125, 0.9546], ["O", 0.0477, 0.6305, 0.3222], ["Ba", 0.6825, 0.5757, 0.542], ["Ba", 0.432, 0.8674, 0.0356], ["O", 0.0078, 0.8802, 0.9759], ["Y", 0.9623, 0.0396, 0.5249], ["O", 0.8089, 0.5681, 0.7383], ["O", 0.2154, 0.3142, 0.3846], ["Y", 0.4355, 0.4014, 0.7275], ["O", 0.3069, 0.4314, 0.8677], ["O", 0.8463, 0.7231, 0.5306], ["O", 0.0358, 0.6606, 0.0556], ["O", 0.7664, 0.2627, 0.0442], ["Y", 0.7049, 0.4109, 0.7806], ["Y", 0.1953, 0.5251, 0.7376], ["O", 0.5665, 0.9584, 0.4323], ["O", 0.5459, 0.4653, 0.1708], ["O", 0.9531, 0.3593, 0.37], ["O", 0.2536, 0.077, 0.8438], ["O", 0.5626, 0.9966, 0.9352], ["Y", 0.6492, 0.9228, 0.794], ["O", 0.2752, 0.7143, 0.7897], ["Y", 0.18, 0.3909, 0.0379], ["Ba", 0.392, 0.317, 0.2505], ["O", 0.5242, 0.7415, 0.8804], ["O", 0.8449, 0.2952, 0.7938], ["O", 0.4191, 0.9574, 0.236], ["O", 0.5549, 0.3349, 0.8681], ["O", 0.2328, 0.7986, 0.054], ["O", 0.8138, 0.6301, 0.1573], ["O", 0.6674, 0.329, 0.6228], ["O", 0.2621, 0.5276, 0.1372], ["Ba", 0.1502, 0.0313, 0.0335], ["Y", 0.4649, 0.8007, 0.3271], ["O", 0.0226, 0.4071, 0.1431], ["Ba", 0.4452, 0.1505, 0.8575], ["Ba", 0.2172, 0.963, 0.3432], ["Y", 0.619, 0.3591, 0.0432], ["O", 0.982, 0.8586, 0.2257], ["Y", 0.4468, 0.6895, 0.7214], ["O", 0.6049, 0.7894, 0.6639], ["O", 0.1695, 0.3491, 0.6633], ["O", 0.6162, 0.7165, 0.3968], ["Y", 0.1245, 0.7473, 0.9086], ["O", 0.5296, 0.1985, 0.3857], ["O", 0.3978, 0.2449, 0.6362], ["Y", 0.708, 0.8622, 0.5129], ["O", 0.1021, 0.1229, 0.6213], ["O", 0.0533, 0.5952, 0.8284], ["O", 0.8487, 0.9355, 0.4124], ["Y", 0.176, 0.6818, 0.184], ["O", 0.6955, 0.5108, 0.9534], ["Ba", 0.9674, 0.3665, 0.5874], ["O", 0.0645, 0.3207, 0.9128], ["O", 0.2893, 0.7426, 0.3331], ["Y", 0.4904, 0.1052, 0.54], ["O", 0.7853, 0.8102, 0.8975], ["O", 0.5158, 0.7218, 0.1732], ["Y", 0.0695, 0.2611, 0.2634], ["O", 0.7238, 0.017, 0.1916], ["O", 0.8513, 0.1818, 0.5473], ["Y", 0.56, 0.0613, 0.2715], ["O", 0.0302, 0.1, 0.3593]]}, "structure_after_r2scan": {"lattice_angstrom": [[11.981, -0.346, -0.217], [-0.346, 11.918, -0.125], [-0.217, -0.125, 11.767]], "sites_fractional": [["O", 0.0729, 0.5692, 0.5947], ["Ba", 0.4284, 0.5797, 0.0169], ["Y", 0.9543, 0.6699, 0.6749], ["Y", 0.691, 0.1025, 0.0407], ["Y", 0.6522, 0.6124, 0.2387], ["Y", 0.2392, 0.2188, 0.5358], ["O", 0.8133, 0.9623, 0.6627], ["O", 0.0187, 0.0969, 0.8618], ["Ba", 0.7404, 0.2829, 0.4], ["O", 0.5546, 0.5373, 0.7336], ["Y", 0.9223, 0.9391, 0.829], ["Y", 0.7583, 0.1456, 0.6944], ["Y", 0.905, 0.7738, 0.076], ["O", 0.7861, 0.064, 0.8817], ["O", 0.0769, 0.885, 0.4919], ["Y", 0.6871, 0.6521, 0.8396], ["O", 0.5486, 0.1938, 0.108], ["Ba", 0.2115, 0.5424, 0.4408], ["Y", 0.1484, 0.206, 0.7935], ["O", 0.3441, 0.5466, 0.6342], ["O", 0.97, 0.1395, 0.1252], ["O", 0.7467, 0.4914, 0.3463], ["O", 0.0386, 0.8255, 0.7488], ["Y", 0.9193, 0.5055, 0.2646], ["Ba", 0.917, 0.4932, 0.9519], ["O", 0.3235, 0.0572, 0.5057], ["Y", 0.9576, 0.7804, 0.3955], ["Y", 0.9019, 0.0231, 0.2533], ["Ba", 0.2147, 0.9257, 0.6672], ["O", 0.5861, 0.0491, 0.6967], ["O", 0.213, 0.2557, 0.1331], ["Y", 0.9192, 0.2136, 0.9525], ["O", 0.045, 0.6348, 0.3209], ["Ba", 0.6762, 0.5734, 0.5351], ["Ba", 0.4301, 0.8617, 0.0296], ["O", 0.0139, 0.8824, 0.976], ["Y", 0.9654, 0.0354, 0.5291], ["O", 0.8044, 0.5564, 0.7259], ["O", 0.2208, 0.3179, 0.3843], ["Y", 0.4101, 0.4017, 0.7356], ["O", 0.2972, 0.4396, 0.8783], ["O", 0.8439, 0.7214, 0.5282], ["O", 0.0344, 0.6615, 0.0534], ["O", 0.769, 0.2755, 0.0364], ["Y", 0.6899, 0.397, 0.7666], ["Y", 0.1913, 0.5335, 0.7422], ["O", 0.5704, 0.9635, 0.4313], ["O", 0.5441, 0.4699, 0.1616], ["O", 0.9577, 0.3644, 0.3727], ["O", 0.2556, 0.0779, 0.8547], ["O", 0.5709, 0.9913, 0.9443], ["Y", 0.6516, 0.9134, 0.8055], ["O", 0.2815, 0.7148, 0.7992], ["Y", 0.1739, 0.3995, 0.04], ["Ba", 0.3946, 0.3221, 0.249], ["O", 0.5362, 0.7427, 0.876], ["O", 0.8332, 0.295, 0.7928], ["O", 0.4163, 0.9537, 0.2311], ["O", 0.5407, 0.3367, 0.8647], ["O", 0.2295, 0.8074, 0.0656], ["O", 0.8153, 0.6386, 0.1685], ["O", 0.6546, 0.2841, 0.6165], ["O", 0.2625, 0.5363, 0.1408], ["Ba", 0.1516, 0.0394, 0.0435], ["Y", 0.4678, 0.8041, 0.3266], ["O", 0.0198, 0.4094, 0.1421], ["Ba", 0.4545, 0.1385, 0.8582], ["Ba", 0.2175, 0.9554, 0.3409], ["Y", 0.6195, 0.3631, 0.0382], ["O", 0.9792, 0.8661, 0.2243], ["Y", 0.4477, 0.6879, 0.7166], ["O", 0.6116, 0.777, 0.6619], ["O", 0.185, 0.3497, 0.6656], ["O", 0.6157, 0.7178, 0.397], ["Y", 0.1253, 0.7532, 0.9114], ["O", 0.5247, 0.2055, 0.3828], ["O", 0.3945, 0.2408, 0.6459], ["Y", 0.7074, 0.8633, 0.5142], ["O", 0.1102, 0.1192, 0.6279], ["O", 0.05, 0.5985, 0.8262], ["O", 0.8485, 0.9312, 0.4104], ["Y", 0.176, 0.6824, 0.1877], ["O", 0.6991, 0.5073, 0.9427], ["Ba", 0.9725, 0.3608, 0.5984], ["O", 0.0612, 0.3281, 0.9025], ["O", 0.2931, 0.7434, 0.341], ["Y", 0.4983, 0.1225, 0.5465], ["O", 0.7932, 0.8025, 0.8949], ["O", 0.5192, 0.7252, 0.1723], ["Y", 0.0694, 0.2667, 0.2648], ["O", 0.7237, 0.0441, 0.2085], ["O", 0.8582, 0.1759, 0.5475], ["Y", 0.5546, 0.0668, 0.2727], ["O", 0.0352, 0.1067, 0.3656]]}, "run_times": ["r²SCAN and HSE06 on the channel's crystal in our DFT code (4 atoms): 11 s on 16 vCPUs (Intel Xeon).", "melt, quench and vibrations of the glass with PET-MAD, 6 runs (94 atoms): 1,695 to 3,672 s each on 4 vCPUs (AMD EPYC).", "r²SCAN relaxation of the glass in our DFT code, 6 runs (94 atoms): 184 to 677 s each on 16 vCPUs (Intel Xeon).", "levels of the glass in our DFT code, once with HSE06 and twice with dielectric-dependent PBE0, 6 runs (94 atoms): 364 to 770 s each on 16 vCPUs (Intel Xeon).", "melt and quench of the insulator on the channel with PET-MAD, 10 runs (278 atoms): 1,029 to 1,804 s each on 16 vCPUs (AMD EPYC).", "r²SCAN relaxation of the stack in our DFT code, 10 runs (368 atoms): 343 to 2,339 s each on 16 vCPUs (Intel Xeon)."]}